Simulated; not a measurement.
{"material": "amorphous As₃₀Si₁₄Ge₅Se₅₁", "family": "selector and phase-change alloys", "design": {"base": "Se", "second": "Si", "second_percent": 14, "third": "As", "third_percent": 30, "fourth": "Ge", "fourth_percent": 5}, "nominal_atomic_percent": {"As": 30.0, "Ge": 5.0, "Se": 51.0, "Si": 14.0}, "method": "A learned potential (a NEP) cooled 6 melts of about 100 atoms (starting temperature 1200 K) at 0.7 K/ps, under 0.3 GPa, and another, PET-MAD, annealed them. r²SCAN+rVV10 then relaxed each glass's atoms and volume at 0 K. The melts were cooled under a load, which was chosen to bring six trial glasses near their measured densities. So fast a quench leaves more disorder than a real glass has, and the composition may really crystallise or unmix. VASP then calculated the cells in r²SCAN+rVV10 at one k-point, without spin. A cell counts as relaxed if no force is over 0.15 eV/Å. A learned potential proposes how the ions follow a strain or a field, and directions in which it slides are pinned. That can leave one cell's modulus a fifth too high. The moduli are Voigt's averages, an upper bound. Neighbours are counted within 0.4 Å of the sum of their covalent radii but not across four-membered rings, and their means are over the atoms. The mean bond length averages each kind of bond's median. The formation energy is from the elements' crystals and molecules, whose runs had their own cutoff and k-meshes, with no correction. The electrons' responses are plain r²SCAN's. The spectrum is of independent electrons on a finer mesh, with the empty bands raised by HSE06's shift. Tauc's line is fitted where α is 100,000 to 400,000 per cm. The index is at 1550 nm, from that spectrum alone. The index leaves out the defects' absorption, below the Tauc gap or under 0.25 eV in r²SCAN. A nearly gapless cell's index can be a fifth from the others'.", "check_against_measurements": {"summary": "Against measurements on chalcogenide films and glasses, this method's mean error, and its root-mean-square error in a change, were: density 3% low and 4% (32 cases, and 1 with no value); Young's modulus 14% low and 20% (32 cases); index 7% high and 11% (18 cases); dielectric constant κ 4% high and 24% (8 cases, and 2 with no value); Tauc gap 22% low and 29% (27 cases). Over amorphous materials of all sorts, they were 1% high and 2% for 50 bond lengths, and 1% high and 13% for 53 coordination numbers. Between like materials the Tauc gap did no better than predicting no change. There were too few cases to judge dielectric constant κ. No formation energy or thermal conductivity was compared.", "properties": {"density": {"bar": "met", "least_change_taken_as_resolved": "10%"}, "Young's modulus": {"bar": "missed, with an error in a change of 20%, against a bar of 13% and 44% for predicting no change", "least_change_taken_as_resolved": "22%"}, "refractive index": {"bar": "missed, with an error in a change of 11%, against a bar of 3.5% and 22% for predicting no change", "least_change_taken_as_resolved": "13%"}, "mean bond length": {"bar": "missed, with an error in a change of 2.7% among films, against a bar of 2% and 22% for predicting no change", "least_change_taken_as_resolved": "4%"}, "mean coordination number": {"bar": "missed, with an error in a change of 13% (15% among films), against a bar of 10% and 69% for predicting no change", "least_change_taken_as_resolved": "17%"}}, "failed": {"Tauc gap, between like materials": "an error in a change of 29%, against a bar of 9% and 24% for predicting no change"}}, "remarks": ["Tauc's line is fitted to the cells' mean r²SCAN spectrum of independent electrons, raised by that much, where α is 100,000 to 400,000 cm⁻¹."], "density_g_per_cm3": {"mean": 3.966, "standard_error": 0.037, "cells": 6}, "youngs_modulus_gpa": {"mean": 16.128, "standard_error": 1.181, "cells": 5}, "refractive_index": {"mean": 2.643, "standard_error": 0.015, "cells": 4}, "static_dielectric_constant": {"mean": 8.689, "standard_error": 0.288, "cells": 4}, "tauc_gap_ev": {"mean": 1.524, "standard_error": 0.015, "cells": 4}, "mean_coordination": {"mean": 2.687, "standard_error": 0.004, "cells": 6}, "mean_bond_length_angstrom": {"mean": 2.382, "standard_error": 0.002, "cells": 6}, "formation_energy_ev_per_atom": {"mean": -0.17, "standard_error": 0.003, "cells": 6}, "reuss_lower_bound_on_youngs_modulus_gpa": 13.101, "neighbours": {"As": {"As": {"number": 1.667, "median_distance_angstrom": 2.499}, "Ge": {"number": 0.089, "median_distance_angstrom": 2.473}, "Se": {"number": 1.122, "median_distance_angstrom": 2.427}, "Si": {"number": 0.128, "median_distance_angstrom": 2.399}}, "Ge": {"As": {"number": 0.533, "median_distance_angstrom": 2.473}, "Ge": {"number": 0.133, "median_distance_angstrom": 2.488}, "Se": {"number": 3.3, "median_distance_angstrom": 2.385}}, "Se": {"As": {"number": 0.66, "median_distance_angstrom": 2.427}, "Ge": {"number": 0.324, "median_distance_angstrom": 2.385}, "Si": {"number": 1.023, "median_distance_angstrom": 2.289}}, "Si": {"As": {"number": 0.274, "median_distance_angstrom": 2.399}, "Se": {"number": 3.726, "median_distance_angstrom": 2.289}}}, "spectrum": {"note": "Near and below the gap it includes the defect states that so fast a quench leaves.", "photon_energy_ev": [0.5, 1.0, 1.5, 2.0, 2.5, 3.0, 3.5, 4.0, 4.5], "epsilon_2": [0.0, 0.025, 0.801, 1.464, 3.053, 4.687, 6.111, 7.033, 7.744]}, "notes_on_the_results": {"remarks": ["Cell 6 gave no elastic constants. They came out unstable, which this method's noise can cause.", "HSE06's highest filled and lowest empty levels at Γ, which may be a defect's, lie 1.18, 0.91, 1.56, 1.15 eV apart in the cells. It puts the six levels on each side of the gap 0.48 eV further apart, on average, than r²SCAN does.", "The cells' own indices are 2.653, 2.668, 2.653, 2.598, and those cells' mean density is 3.952 g/cm³."]}, "run_times": ["melt and quench on a learned NEP in LAMMPS, and an anneal on PET-MAD-S 1.6, 6 runs (100 atoms): 694 to 1,333 s each on 4 vCPUs (AMD EPYC, Intel Xeon).", "r²SCAN+rVV10 relaxation in VASP, 6 runs (100 atoms): 571 to 1,698 s each on 16 vCPUs (AMD EPYC).", "r²SCAN response to a field in VASP, 4 runs (100 atoms): 1,388 to 2,291 s each on 16 vCPUs (AMD EPYC, Intel Xeon).", "r²SCAN+rVV10 force constants in VASP, 4 runs (100 atoms): 496 to 1,439 s each on 16 vCPUs (AMD EPYC, Intel Xeon).", "r²SCAN+rVV10 elastic constants in VASP, 5 runs (100 atoms): 811 to 2,071 s each on 16 vCPUs (AMD EPYC, Intel Xeon).", "HSE06 levels in VASP, 4 runs (100 atoms): 172 to 275 s each on 16 vCPUs (AMD EPYC, Intel Xeon).", "r²SCAN optical spectrum in VASP, 4 runs (100 atoms): 398 to 1,081 s each on 16 vCPUs (AMD EPYC).", "r²SCAN+rVV10 elastic constants in VASP, with no result: 959 s on 16 vCPUs (AMD EPYC)."]}